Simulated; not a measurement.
{"formula": "Sr2Pd6Sn", "space_group": "C2/m", "property": "relaxed structure and formation energy", "method": {"name": "r²SCAN", "program": "dft", "known_error": "On alloys and other crystals with few anions or none in our tests, it missed measured formation enthalpies by 0.05 eV per atom and volumes by 1.5% on average. Its competing phases and elements may have used any of our builds. Put on one zero, their energies agreed within 0.13 meV per atom in nine of ten, but about one magnetic run in fifty ended in another state."}, "notes": ["A learned potential took the relaxation's first steps, and DFT finished it. No distortion of lower symmetry was looked for, except any that an order of spins or orbitals brings, so the crystal may be unstable against one.", "The values with spin–orbit coupling rest on a further run, with no atom moved. All the others leave it out.", "The hull is built from a list of measured and predicted phases of these elements, in the same method. Most of those were relaxed by a learned potential and then loosely by DFT, which in a few left the potential's cell as it was.", "In our tests the cohesive energies of 22 transition metals missed by 0.4 eV per atom on average, and a compound carries its elements' errors in proportion.", "The states at the Fermi level are averaged over about 0.1 eV.", "A label such as Pd1 counts that element's sites, in the structure's order.", "The formation energy is relative to fcc Sr (ferromagnetic in r²SCAN, unlike the real metal; the moments lower that metal by about 8 meV per Sr atom), fcc Pd (ferromagnetic in r²SCAN, unlike the real metal; the moments lower that metal by about 10 meV per Pd atom) and grey Sn.", "Our list of phases has no other structure of this formula, so none was compared.", "r²SCAN puts grey tin, the reference for Sn, about 0.1 eV per atom too far below white tin, the metal (against the real difference in Mehl et al., arXiv:2010.07168). So a metal's formation energy can be about 0.1 eV too high for each Sn atom, as our fit to measured intermetallics also finds, with a wide scatter. That changes its energy above the hull only where elemental Sn is a competing phase."], "values": {"formation_energy_eV_per_atom": -0.6, "energy_above_hull_meV_per_atom": 35, "cohesive_energy_eV_per_atom": 4.09, "band_gap_eV": 0.0, "states_at_fermi_level_per_eV_per_atom": 0.27, "unenhanced_sommerfeld_coefficient_mJ_per_K2_per_mol_of_atoms": 0.63, "density_g_per_cm3": 8.54, "volume_Å3_per_atom": 20.15, "magnetic_order": "none", "formation_energy_with_spin_orbit_eV_per_atom": -0.594, "band_gap_with_spin_orbit_eV": 0.0, "states_at_fermi_level_with_spin_orbit_per_eV_per_atom": 0.27, "dimensions_of_bonding": 3, "is_polar": false, "nearest_neighbours_Å": {"Pd–Sn": 2.63, "Sr–Pd": 3.05}, "neighbours": {"Sr": "11 Pd at 3.05 to 3.51 Å and 3 Sn (2 at 3.53 and 1 at 3.54 Å)", "Pd1": "1 Sn at 2.63 Å, 7 Pd at 2.77 to 3.02 Å and 3 Sr (2 at 3.07 and 1 at 3.48 Å)", "Pd2": "1 Sn at 2.66 Å, 6 Pd at 2.74 to 3.05 Å and 4 Sr at 3.05 to 3.51 Å", "Sn": "6 Pd (2 at 2.63 and 4 at 2.66 Å) and 6 Sr (4 at 3.53 and 2 at 3.54 Å) [distorted icosahedron]"}, "shortest_distances_of_other_pairs_Å": {"Sr–Sr": 3.97}, "lowest_mixture_of_other_formulas": [{"formula": "SrPd2", "space_group": "Fd-3m", "share_of_atoms": 0.5, "formation_energy_eV_per_atom": -0.661, "structure_is_from": "the Materials Project"}, {"formula": "Sr2Pd9Sn3", "space_group": "Cmcm", "share_of_atoms": 0.389, "formation_energy_eV_per_atom": -0.64, "structure_is_by_analogy": true}, {"formula": "Pd3Sn", "space_group": "Pm-3m", "share_of_atoms": 0.111, "formation_energy_eV_per_atom": -0.5, "structure_is_from": "the Materials Project"}], "energy_above_that_mixture_meV_per_atom": 35}, "structure": {"cell": {"a": 10.121, "b": 5.833, "c": 6.351, "beta": 104.7}, "sites": [["Sr", "4i", 0.3609, 0, 0.1714], ["Pd", "4i", 0.1169, 0, 0.6751], ["Pd", "8j", 0.1407, 0.2615, 0.3218], ["Sn", "2a", 0, 0, 0]], "relaxed_in": "r²SCAN", "before_relaxation": {"source": "a calculated one from the Alexandria database", "space_group": "C2/m", "cell": {"a": 10.243, "b": 5.905, "c": 6.378, "beta": 104.85}, "sites": [["Sr", "4i", 0.3603, 0, 0.1705], ["Pd", "4i", 0.1175, 0, 0.6759], ["Pd", "8j", 0.1402, 0.2628, 0.3215], ["Sn", "2a", 0, 0, 0]]}}, "notes_on_the_results": {"notes": ["The relaxed crystal is itself among the listed phases, one from Alexandria.", "No lower state came from starting with parallel spins.", "Its electrons could fill whole bands, but these overlap the next by at least 1.16 eV."]}, "run_times": {"relaxation_and_ground_state": ["The learned potential PET-MAD, first guess at the structure, which DFT may not use (9 atoms): 13 s on 4 vCPUs (AMD EPYC).", "r²SCAN single point, 2 runs (9 atoms): 14 s (48 k-points, spin-polarised) and 14 s (180 k-points, light settings) on 4 vCPUs (AMD EPYC).", "r²SCAN single point, 3 runs (9 atoms): from 8 s (180 k-points, spin-polarised, light settings) to 10 s (540 k-points) on 16 vCPUs (AMD EPYC), summing to 27 s.", "r²SCAN relaxation (9 atoms, 245 k-points, 5 steps): 13 s on 16 vCPUs (AMD EPYC).", "r²SCAN single point with band energies (9 atoms, 240 k-points, bands at 334 k-points): 17 s on 16 vCPUs (AMD EPYC).", "r²SCAN single point with density of states (9 atoms, 100 k-points, 800-point k-mesh for the density of states): 9 s on 16 vCPUs (AMD EPYC).", "r²SCAN+SOC single point with density of states (9 atoms, 100 k-points, 800-point k-mesh for the density of states): 34 s on 16 vCPUs (AMD EPYC).", "Together these used 29 vCPU-minutes."]}}